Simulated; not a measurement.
{"formula": "Pd4Pt5Zn", "space_group": "P4/mmm", "property": "optical response and colour of a metal", "method": {"name": "r²SCAN", "program": "dft", "known_error": "In our tests on 21 metals, its reflectance near 633 nm missed the measured one by 4 percentage points in the median, but by 19 to 28 in copper, TiN and AuAl₂, and in an earlier test by 38 in VN."}, "notes": ["The spectrum is that of independent particles, without local fields or spin–orbit coupling. The free electrons' damping isn't calculated, but taken as 0.1 eV. The transitions between bands are smeared by 0.1 eV, and their lifetimes, which would smooth peaks and dips, are left out.", "A reflectance is a flat surface's at normal incidence, and the colour is that of its mirror reflection in daylight. They and ε are means over polarisations. The film is free-standing and has that mean ε, and the sunlight is AM1.5G. The sphere is far smaller than the wavelength, and a value for a range is a mean over photon energy.", "The lowest plasmon is taken as the first energy at which ε₁ rises through zero with an ε₂ under 2, or under 5 if that zero is sharp."], "values": {"unscreened_plasma_energy_of_free_electrons_eV": 6.22, "least_unscreened_plasma_energy_over_polarisations_eV": 4.77, "polarisation_of_plasmon_and_onset": "across c", "lowest_plasmon_eV": null, "interband_onset_eV": null, "reflectance_percent": {"450 nm": 67, "550 nm": 73, "633 nm": 74, "650 nm": 75}, "permittivity_at_633_nm": {"ε1": -19, "ε2": 22}, "interband_ε2": {"0.5 eV": 115, "0.75 eV": 64, "1 eV": 47, "1.25 eV": 36, "1.5 eV": 29, "2 eV": 20, "3 eV": 10, "5 eV": 4.4}, "plasmonic_quality_−ε1/ε2_at_633_nm": 0.89, "colour_CIELAB": {"L*": 88, "a*": 0, "b*": 4, "C*": 4}, "sunlight_absorbed_by_an_opaque_piece_percent": 23, "daylight_through_a_10_nm_film_percent": 20, "width_of_hyperbolic_range_eV": 0.0, "absorption_of_a_small_sphere_in_water_um2_per_um3": {"400 to 700 nm": 13, "700 to 1350 nm": 2.5}, "mean_interband_ε2_from_800_to_2500_nm": 52}, "structure": {"cell": {"a": 2.774, "c": 19.345}, "sites": [["Pd", "2g", 0, 0, 0.101], ["Pd", "2g", 0, 0, 0.3042], ["Pt", "1c", 0.5, 0.5, 0], ["Pt", "2h", 0.5, 0.5, 0.2019], ["Pt", "2h", 0.5, 0.5, 0.4079], ["Zn", "1b", 0, 0, 0.5]], "relaxed_in": "r²SCAN", "starting_structure": "a calculated one from the Alexandria database"}, "ground_state": {"method": "r²SCAN", "program": "dft", "energy_above_hull_meV_per_atom": 27, "magnetic_order": "none"}, "notes_on_the_results": {"notes": ["The free electrons' plasma energy is 6.22 eV (6.8 across c and 4.8 along c). The plasmon is given for light polarised across c, where the crystal conducts best. That polarisation's ε₁ first rises through zero at 7.53 eV, but with an ε₂ of 3.3 that is too damped to count as a plasmon. With such a loss a zero counts only if its width is under a fifth of its energy, and this one's width is 6.91 eV. That polarisation has no plasmon up to 24 eV.", "For light polarised across c, the ε₂ of the transitions between bands is already over 1 at 0.3 eV, the lowest energy that is looked at, so no onset is given.", "At 633 nm, depending on the polarisation, it reflects 75% across c and 73% along c, a contrast of 2 points.", "The absorption of a small sphere of it in water has no strong, clear peak between 0.5 and 5 eV, but rises to 110 μm² per μm³ by 5 eV. The sphere's plasmon needs ε₁ near −3.5 and a small ε₂.", "From 7.01 eV to 7.52 eV, ε₁ is negative for one polarisation and positive for another. But to count as hyperbolic it has to be larger in size than ε₂ in both, and no such range is 0.05 eV wide. Within that stretch it comes nearest at 7.37 eV, where ε is −0.11 + 3.4i across c and 0.10 + 3.3i along c."]}, "run_times": {"this_property": ["r²SCAN single point with independent-particle optics (10 atoms, 484 k-points, 242-point k-mesh for the optics, 183 bands, k·p interpolation between the k-points): 2.3 min on 4 vCPUs (AMD EPYC)."]}}